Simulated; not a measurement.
{"title": "Diffusion of Zn through TiN, by N vacancies", "series": ["Guests in TiN, on the N site", "Zn in conducting nitrides, on a non-metal's site"], "method": "Plane-wave PAW DFT in our DFT code, in a neutral periodic cell of the ideal crystal, of fixed size, at 0 K, with no zero-point energy or spin–orbit coupling. The learned potential PET-OMat-S 1.0 proposed starting structures, and gives none of the values. r²SCAN relaxed them with quicker settings: a 2×2×2 k-mesh, a smearing of 0.2 eV, coarser grids, larger cores for a host's late metals, and plane waves that fade out around 390 eV. r²SCAN's energies are single points at those structures, on a 6×6×6 mesh (interpolated from a coarser one) with that cutoff at 510 eV and a search for lower electronic and magnetic states, and are extrapolated from a smearing of 0.1 eV to none. PBEsol, RPBE and optB86b-vdW gave single points on the coarse mesh, with spin only where r²SCAN has moments and with those structures stretched to each one's own lattice, and take r²SCAN's correction for the mesh.", "search": "The potential found 3 forms and tried 23 paths between them. r²SCAN then made 4 relaxations, screened the saddles that could matter by single points, and made 2 climbing-image elastic bands, from bent starts. No saddle's vibrations were calculated. The search allows one vacancy, within 5.4 Å of the guest, and at most one host atom on a wrong site, so it leaves out clusters of vacancies. This is diffusion through the perfect lattice, while in a real film grain boundaries are often much faster.", "definitions": "The migration barrier is the highest saddle of the lowest path found on which the guest can travel without end, over the defect's lowest form. The pair has to travel as a whole, so the vacancy must also get round the guest, or leave it and come back. A binding energy is positive where the two attract. The activation energies are the highest saddle over the lone guest on its site, with and without the cost of making the vacancy, and hold at low temperature while few guests are paired. But where a vacancy costs less than the binding energy, most guests on these sites are paired in equilibrium, so the one with equilibrium vacancies counts from the pair, and equals the migration barrier. Clusters aren't allowed for. A guest that prefers another sort of site has to pay that difference too. A removed host atom goes to a reservoir at either of two limits. Each is where the host meets that pure element (hexagonal close-packed Ti; N₂ gas) or, if that comes first, where the other element's vacancies cost nothing. Each method has its own limits, which are named as in r²SCAN. These are outer bounds, which ignore antisites, the host's other compounds and any that the guest would form. A relaxation volume is by how much the defect would swell a free crystal, and directions are on the conventional cell's three axes.", "known_errors": "Against measurements, the main method's activation energies with equilibrium vacancies, taken at a pure element's chemical potential or midway between the two and not at these records' narrower limits, were 51% off on average (2.25 eV, and at worst 101% too high, for Mo in MoSi₂) for 10 cases in TiC, ZrC, NbC, NiAl, MoSi₂, TiSi₂, CoSi₂ and TiN, and 9 were too high. That misses our mark for the values. The other functionals erred alike. The cell's size and the search's limits explain a part. The rest, which wasn't tested, is probably that real samples are off stoichiometry, and diffuse by clusters of defects or along boundaries. So diffusion in a real film may be many decades faster. The barrier wasn't checked apart from the other terms. In tests, a final mesh 1.6 times as dense moved 9 barriers by 0.01 eV on average (0.4% of their size, and 0.03 eV at most), and 21 vacancies' formation energies by 0.03 eV on average (1.4% of their size, and 0.13 eV at most). Cells of twice the size moved 14 barriers by 0.09 eV on average (3.0% of their size, and 0.39 eV at most), and 12 vacancies' formation energies by 0.07 eV on average (2.3% of their size, and 0.29 eV at most). VASP in our DFT code's place moved 7 barriers by 0.01 eV on average (0.3% of their size, and 0.02 eV at most), and 4 vacancies' formation energies by 0.01 eV on average (0.3% of their size, and 0.02 eV at most). The search can miss a lower path or form. Of 53 routes that a test searched again, twice as hard and with other potentials, 4 ended with a saddle or a resting form over 0.1 eV lower, and 2 with one that much higher, by up to 23% of the barrier. Binding energies are less sure in proportion. The denser mesh moved 7 of them by 0.03 eV on average (9% of their size, and 0.06 eV at most), and the larger cells moved 10 by 0.04 eV (10%, and 0.14 eV at most).", "host": {"name": "TiN", "structure": "rock salt", "space_group": "Fm-3m (225)", "r²SCAN lattice constants, Å": [4.232, 4.232, 4.232], "r²SCAN bulk modulus, GPa": 296, "supercell": "128 sites, at least 11.97 Å from their images", "formation energy, eV per atom": {"r²SCAN": -1.95, "PBEsol": -1.93, "RPBE": -1.52, "optB86b-vdW": -1.94}, "r²SCAN mean Bader charges, e": {"Ti": 1.83, "N": -1.83}, "r²SCAN chemical potentials, in eV from the pure elements'": {"Ti-rich (where N vacancies cost nothing)": {"Ti": -0.89, "N": -3.01}, "N-rich (where Ti vacancies cost nothing)": {"Ti": -3.11, "N": -0.8}}}, "values": {"migration barrier, eV": {"r²SCAN": 2.86, "PBEsol": 2.7, "RPBE": 2.47, "optB86b-vdW": 2.77}, "vacancy's formation energy, eV": {"against pure N": {"r²SCAN": 3.01, "PBEsol": 2.77, "RPBE": 2.05, "optB86b-vdW": 2.93}, "Ti-rich (where N vacancies cost nothing)": {"r²SCAN": 0.0, "PBEsol": 0.0, "RPBE": 0.0, "optB86b-vdW": 0.0}, "N-rich (where Ti vacancies cost nothing)": {"r²SCAN": 2.22, "PBEsol": 2.54, "RPBE": 1.76, "optB86b-vdW": 2.52}}, "activation energy with equilibrium vacancies, eV": {"Ti-rich (where N vacancies cost nothing)": {"r²SCAN": 2.86, "PBEsol": 2.74, "RPBE": 2.47, "optB86b-vdW": 2.78}, "N-rich (where Ti vacancies cost nothing)": {"r²SCAN": 5.05, "PBEsol": 5.27, "RPBE": 4.24, "optB86b-vdW": 5.3}}, "binding energy of the lowest pair, eV": {"r²SCAN": 0.03, "PBEsol": -0.04, "RPBE": 0.0, "optB86b-vdW": -0.01}, "activation energy at a fixed concentration of vacancies, eV": {"r²SCAN": 2.83, "PBEsol": 2.74, "RPBE": 2.47, "optB86b-vdW": 2.78}, "r²SCAN binding energy of a pair 5.18 Å apart, partly with the quicker settings, eV": 0.03, "the path's highest hop that moves the guest": {"in which": "the guest moves 2.81 Å", "its top over the lowest pair, eV": {"r²SCAN": 2.18, "PBEsol": 2.12, "RPBE": 1.96, "optB86b-vdW": 2.13}}, "directions": "That barrier is for travel in all three dimensions.", "agreement": "r²SCAN, PBEsol, RPBE and optB86b-vdW put the migration barrier from 2.47 to 2.86 eV, a spread of 14% of r²SCAN's value."}, "rates": {"about": "Each is log₁₀ of a rate in s⁻¹, as ν exp(−E/kT) with that functional's energy. ν is 10 THz, the frequency in a sine-shaped well of the limiting hop's r²SCAN height, length and mass. That leaves out the entropy and the number of equivalent hops, which can add two or more decades, and an error of 0.1 eV is 0.75 decades at 400 °C.", "one pair's passages over the highest saddle": {"100 °C": {"r²SCAN": -25.7, "PBEsol": -23.4, "RPBE": -20.4, "optB86b-vdW": -24.4}, "400 °C": {"r²SCAN": -8.4, "PBEsol": -7.2, "RPBE": -5.5, "optB86b-vdW": -7.7}, "800 °C": {"r²SCAN": -0.4, "PBEsol": 0.4, "RPBE": 1.4, "optB86b-vdW": -0.0}}}, "the lowest form, in r²SCAN": {"form": "The guest is on a site of N, 0.02 Å from its centre. Empty site: N (4.2 Å from the guest).", "guest's nearest atoms' distances, Å": {"Ti": [2.27, 2.3, 2.3, 2.3, 2.3, 2.31]}, "guest's Bader charge, e": -1.01, "guest's Bader volume, Å³": 14.8, "guest's moment, μB": 0.0, "relaxation volume, Å³": 10.2, "atoms around the guest (x y z from it, Å)": "Ti 2.27 0.00 0.00; Ti -0.02 -2.30 0.00; Ti -0.02 0.00 -2.30; Ti -0.02 2.30 0.00; Ti -0.02 0.00 2.30; Ti -2.31 0.00 0.00; N 2.12 0.00 -2.12; N 2.12 -2.12 0.00; N 2.12 2.13 0.00; N 2.12 0.00 2.13; N -0.02 -2.13 -2.13; N -0.02 2.13 2.13; N -0.02 2.13 -2.13; N -0.02 -2.13 2.13; N -2.15 0.00 -2.13; N -2.15 -2.13 0.00; N -2.15 2.14 0.00; N -2.15 0.00 2.14"}, "the highest saddle, in r²SCAN": {"on a hop in which": "an atom of N moves 3.01 Å", "that atom's nearest atoms' distances, Å": {"Ti": [1.88, 1.92, 2.03, 2.37], "Zn": [1.9], "N": [2.41]}, "guest's nearest atoms' distances, Å": {"N": [1.9], "Ti": [2.31, 2.31, 2.31, 2.34, 2.34, 2.35]}, "guest's Bader charge, e": -0.65, "guest's Bader volume, Å³": 13.5, "guest's moment, μB": 0.0, "relaxation volume, Å³": 16.4, "atoms around the guest (x y z from it, Å)": "N 0.73 1.13 1.34; Ti 2.30 0.08 -0.09; Ti 0.01 -2.31 -0.08; Ti -2.31 -0.03 -0.09; Ti 0.02 -0.01 -2.34; Ti 0.06 2.33 -0.15; Ti -0.14 -0.21 2.33; N -2.09 2.11 -0.05; N -2.13 -0.03 2.08; N 2.14 -2.12 -0.05; N -2.13 -2.15 -0.06; N -0.01 -2.20 2.09; N -2.11 -0.01 -2.19; N 0.01 -2.13 -2.18; N 2.15 0.00 -2.18; N 0.02 2.14 -2.20; N 2.25 2.22 -0.17"}, "path": {"about": "Energies here are r²SCAN's with the quicker settings, over form A, which is the lowest with the final ones. These hops can be repeated without end, and each round advances the guest by 1.5 Å along [1 0 1] on average.", "forms": {"A": {"energy, eV": 0.0, "form": "The guest is on a site of N, 0.02 Å from its centre. Empty site: N (4.2 Å from the guest)."}, "B": {"energy, eV": -0.02, "form": "The guest is on a site of N, 0.09 Å from its centre. Empty site: N (2.9 Å from the guest)."}}, "hops": [{"from": "B", "to": "B", "in which": "an atom of N moves 3.01 Å", "top, eV": 2.86}, {"from": "B", "to": "B", "in which": "the guest moves 2.81 Å", "top, eV": 2.16}]}, "run_times": ["r²SCAN relaxation of the perfect supercell, in our DFT code (128 atoms): 56 s on 16 vCPUs (AMD EPYC).", "r²SCAN single points at the full cutoff, on the fine mesh with a search for lower electronic states, and on the coarse mesh, in our DFT code, 7 runs (127 to 128 atoms): 344 to 1,508 s each on 32 vCPUs (AMD EPYC, Intel Xeon).", "single points in PBEsol, RPBE, optB86b-vdW, in our DFT code, 4 runs (127 to 128 atoms): 116 to 1,120 s each on 8 vCPUs (AMD EPYC, Intel Xeon).", "relaxations of a reference crystal or molecule in each functional, in our DFT code, 8 runs (2 atoms): 6 to 15 s each on 8 vCPUs (AMD EPYC).", "a search for forms and paths with the learned potential PET-OMat-S 1.0, which only proposes structures (127 atoms): 214 s on 8 vCPUs (Intel Xeon).", "a stretch of the search for the lowest path, which is many r²SCAN relaxations and elastic bands, in our DFT code (127 atoms): 2,483 s on 16 vCPUs (AMD EPYC).", "a search for single sites' forms with the learned potential PET-OMat-S 1.0, which only proposes structures, 2 runs (127 to 128 atoms): 100 to 340 s each on 4 vCPUs (AMD EPYC, Intel Xeon).", "r²SCAN relaxations of one site, in our DFT code, 2 runs (127 to 128 atoms): 56 to 136 s each on 8 vCPUs (AMD EPYC, Intel Xeon)."]}